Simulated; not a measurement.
{"series": "Hf0.5Zr0.5O2 with 2n Sc on cation sites and n anion vacancies, in a cell of 32 formula units, as a (111) film at -2% strain", "what_changes": "the number n", "about": "These values are gathered from the members' own records, and the series may have further members that aren't given here. A pair of members is compared in the methods that have both. The methods disagree on it if two put it in opposite orders, each by more than any stated margin, and it's otherwise too close to tell if one is within that margin. Signs are counted likewise. A percentage is null where the mean size is within the margin. Agreement between methods doesn't show that they're right.", "quantities": [{"quantity": "the monoclinic (P2₁/c) phase's energy over that of the polar phase in the film's named orientation, in meV per formula unit"}, {"quantity": "the tetragonal (P4₂/nmc) phase's energy over that of the polar phase in the film's named orientation, in meV per formula unit"}, {"quantity": "the best-oriented polar phase's energy over that of the polar phase in the film's named orientation, in meV per formula unit"}, {"quantity": "the polar phase's gap, in eV", "methods_and_checks": ["DFT, from structures that the learned potential PET-MAD proposed. Each semilocal functional has its own relaxations, and any other method is a single point on those of r²SCAN+rVV10. A film is a bulk cell, strained from its own composition's stress-free polar phase. The gap counts a defect's level. The nearest checks against measurements follow. The HSE06 gap, against a film of Hf0.5Zr0.5O2: 6% too high on 1 value (mark 10%). This met our marks."], "agreement": {"margin": 0.03, "all methods": {"on_each_pair's_order": {"agree": 3, "disagree": 0}}, "r²SCAN against r²SCAN+rVV10": {"on_each_pair's_order": {"agree": 3, "disagree": 0}, "mean_difference": 0.0233, "mean_absolute_difference_as_percent_of_the_mean_size": 0.9}, "PBEsol against r²SCAN+rVV10": {"on_each_pair's_order": {"agree": 3, "disagree": 0}, "mean_difference": -0.483, "mean_absolute_difference_as_percent_of_the_mean_size": 11.5}, "LDA against r²SCAN+rVV10": {"on_each_pair's_order": {"agree": 3, "disagree": 0}, "mean_difference": -0.48, "mean_absolute_difference_as_percent_of_the_mean_size": 11.4}, "HSE06 against r²SCAN+rVV10": {"on_each_pair's_order": {"agree": 3, "disagree": 0}, "mean_difference": 1.14, "mean_absolute_difference_as_percent_of_the_mean_size": 27.2}}}, {"quantity": "the barrier to uniform reversal by the tetragonal structure, in meV per formula unit"}, {"quantity": "the barrier to uniform reversal across the cation planes, in meV per formula unit"}, {"quantity": "the barrier on the lowest free path found, in meV per formula unit"}, {"quantity": "the polarisation that reverses by the tetragonal structure, in μC/cm²", "methods_and_checks": ["DFT, from structures that the learned potential PET-MAD proposed. Each semilocal functional has its own relaxations, and any other method is a single point on those of r²SCAN+rVV10. A film is a bulk cell, strained from its own composition's stress-free polar phase. The nearest checks against measurements follow, for r²SCAN+rVV10. The polarisation by the tetragonal route, against spontaneous ones inferred from Y-doped HfO2 films: 12% off on 3 values (mark 20%). This met our marks. That polarisation, against √3 times the remanent one of (111) HfO2 films with Ce, Y or Zr: 2.1 times as large on 5 values (mark 20%); the changes are 46% off; 2 of 2 go the right way. This missed our marks. A remanent value counts only the part of a film that is polar and switches."]}, {"quantity": "the polarisation that reverses across the cation planes, in μC/cm²", "methods_and_checks": ["DFT, from structures that the learned potential PET-MAD proposed. Each semilocal functional has its own relaxations, and any other method is a single point on those of r²SCAN+rVV10. A film is a bulk cell, strained from its own composition's stress-free polar phase. The nearest checks against measurements follow, for r²SCAN+rVV10. The polarisation by the tetragonal route, against spontaneous ones inferred from Y-doped HfO2 films: 12% off on 3 values (mark 20%). This met our marks. That polarisation, against √3 times the remanent one of (111) HfO2 films with Ce, Y or Zr: 2.1 times as large on 5 values (mark 20%); the changes are 46% off; 2 of 2 go the right way. This missed our marks. A remanent value counts only the part of a film that is polar and switches."], "agreement": {"all methods": {"on_each_pair's_order": {"agree": 0, "disagree": 0}}, "r²SCAN against r²SCAN+rVV10": {"on_each_pair's_order": {"agree": 0, "disagree": 0}, "mean_difference": 1.15, "mean_absolute_difference_as_percent_of_the_mean_size": 1.8}, "PBEsol against r²SCAN+rVV10": {"on_each_pair's_order": {"disagree": 0}, "mean_difference": -0.15, "mean_absolute_difference_as_percent_of_the_mean_size": 0.2}, "LDA against r²SCAN+rVV10": {"on_each_pair's_order": {"disagree": 0}, "mean_difference": -0.2}}}]}